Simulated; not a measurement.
{"formula": "C2H30MgO18S2", "space_group": "R-3", "property": "electric field gradients and quadrupole couplings", "method": {"name": "r²SCAN+rVV10", "program": "dft", "known_error": "In our tests on 74 crystals, 83 quadrupole couplings of various elements lay typically 10% from the measured ones, and within 25% four times in five, though small ones can be far off."}, "notes": ["The gradients are for atoms at rest. Vzz is the tensor's principal value of largest size. A coupling is the size of eQVzz/h, for the isotope's tabulated quadrupole moment Q (Stone, IAEA, INDC(NDS)-0833, 2021). A site's number counts its element's sites in the structure's order.", "Our tests had no ²H. Where water or a CH₃, NH₃ or NH₄ group turns, a measured coupling is an average, and can be far smaller.", "The remaining notes are on the crystal's structure and ground state.", "In a crystal of molecules, the gap in r²SCAN+rVV10 was typically 35 to 45% narrower than by G₀W₀ in our tests."], "caution": "Some of these results are doubtful; see the notes after them.", "structure": {"cell": {"a": 8.964, "c": 21.303}, "sites": [["Mg", "3a", 0, 0, 0], ["H", "18f", 0.0075, 0.1193, 0.394], ["H", "18f", 0.0326, 0.8113, 0.0953], ["H", "18f", 0.0451, 0.5867, 0.1662], ["H", "18f", 0.0242, 0.4848, 0.6135], ["H", "18f", 0.0775, 0.5827, 0.8716], ["C", "6c", 0, 0, 0.3784], ["O", "18f", 0.0085, 0.5402, 0.8332], ["O", "18f", 0.0067, 0.1601, 0.7243], ["O", "18f", 0.0205, 0.1985, 0.9458], ["S", "6c", 0, 0, 0.2957]], "relaxed_in": "r²SCAN+rVV10", "starting_structure": "a measured one from the Crystallography Open Database"}, "values": {"sites": {"Mg": {"Vzz_1e21_V_per_m2": -0.14, "asymmetry": 0.0, "Vzz_axis": "along c", "isotope": "25Mg", "quadrupole_coupling_size_MHz": 0.671, "highest_NQR_line_MHz": 0.201}, "H1": {"Vzz_1e21_V_per_m2": 2.79, "asymmetry": 0.04, "isotope": "2H", "quadrupole_coupling_size_MHz": 0.193, "highest_NQR_line_MHz": 0.146}, "H2": {"Vzz_1e21_V_per_m2": 3.4, "asymmetry": 0.14, "isotope": "2H", "quadrupole_coupling_size_MHz": 0.235, "highest_NQR_line_MHz": 0.184}, "H3": {"Vzz_1e21_V_per_m2": 3.02, "asymmetry": 0.12, "isotope": "2H", "quadrupole_coupling_size_MHz": 0.209, "highest_NQR_line_MHz": 0.163}, "H4": {"Vzz_1e21_V_per_m2": 3.62, "asymmetry": 0.12, "isotope": "2H", "quadrupole_coupling_size_MHz": 0.25, "highest_NQR_line_MHz": 0.195}, "H5": {"Vzz_1e21_V_per_m2": 3.43, "asymmetry": 0.11, "isotope": "2H", "quadrupole_coupling_size_MHz": 0.237, "highest_NQR_line_MHz": 0.184}, "C": {"Vzz_1e21_V_per_m2": 2.0, "asymmetry": 0.0}, "O1": {"Vzz_1e21_V_per_m2": -11.8, "asymmetry": 0.86, "isotope": "17O", "quadrupole_coupling_size_MHz": 7.3, "highest_NQR_line_MHz": 1.98}, "O2": {"Vzz_1e21_V_per_m2": 12.5, "asymmetry": 0.12, "isotope": "17O", "quadrupole_coupling_size_MHz": 7.77, "highest_NQR_line_MHz": 2.32}, "O3": {"Vzz_1e21_V_per_m2": -13.6, "asymmetry": 0.78, "isotope": "17O", "quadrupole_coupling_size_MHz": 8.44, "highest_NQR_line_MHz": 2.32}, "S": {"Vzz_1e21_V_per_m2": -2.82, "asymmetry": 0.0, "isotope": "33S", "quadrupole_coupling_size_MHz": 4.73, "highest_NQR_line_MHz": 2.37}}}, "ground_state": {"method": "r²SCAN+rVV10", "program": "dft", "energy_above_hull_meV_per_atom": 37, "magnetic_order": "none"}, "notes_on_the_results": {"notes": ["Where the asymmetry is near 1, Vzz's sign and axis say little.", "The remaining notes are on the crystal's structure and ground state.", "Its volume ends 6% smaller than in the measured structure from which it began. The calculation leaves out thermal and zero-point expansion."]}, "run_times": {"this_property": ["r²SCAN+rVV10 single point with electric field gradients (53 atoms, 98 k-points): 7 s on 16 vCPUs (AMD EPYC)."]}}